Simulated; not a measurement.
{"formula": "CoRu", "space_group": "Pmma", "property": "core-level shift in X-ray photoemission", "of": {"line": "Co 2p", "reference": "CoTe₂, in space group 164"}, "method": {"name": "r²SCAN without spin–orbit coupling, with a core electron lifted to the Fermi level on one atom in a supercell of 48 atoms, and the valence electrons relaxed (ΔSCF). Our own script subtracts the reference crystal's result", "program": "VASP 6.6.1", "known_error": "Our only tests on magnets were ten lines of Fe, Co, Ni, NiO, Co₃Sn₂S₂, CuBi₂O₄ and VN (to which r²SCAN gives moments), of which divalent Cu's lay 1.5 eV below the measured one, and the others from 0.7 below to 0.4 above, while in ionic oxides without moments most lines were about 1 eV too high."}, "notes": ["A positive shift is a higher binding energy than the reference's. The initial-state part is from the level's depth in the ground state, and the screening part is positive where the hole is screened less well than in the reference. Satellites, vibrations and surfaces are left out.", "The level's depth is from the crystal's own cell, and the screening part from two runs of the supercell with the same settings, with the hole and without. There the hole's atom is a species of its own, and the others may have softer PAW files.", "The reference was calculated at its structure as relaxed in r²SCAN+rVV10.", "The remaining notes are on the crystal's structure and ground state.", "r²SCAN puts the magnetic metals Cr, Fe and Co too low in energy beside many of their compounds, so one that has been made can seem unstable, most of all where that element is among its competing phases.", "r²SCAN can give a metal moments that are too large, or that the real one lacks, and can choose the wrong order."], "caution": "Some of these results are doubtful; see the notes after them.", "structure": {"cell": {"a": 4.134, "b": 2.654, "c": 4.422}, "sites": [["Co", "2e", 0.25, 0, 0.1644], ["Ru", "2f", 0.25, 0.5, 0.6747]], "relaxed_in": "r²SCAN", "starting_structure": "an ordered model of a disordered alloy, made by putting other elements into a structure from the Materials Project or the Crystallography Open Database and relaxing it with the learned potential PET-OMat"}, "values": {"binding_energy_shift_eV": null, "counted_from": "the Fermi level", "reference_counted_from": "the Fermi level"}, "ground_state": {"method": "r²SCAN", "program": "our DFT code", "energy_above_hull_meV_per_atom": 183, "magnetic_order": "antiferromagnetic"}, "notes_on_the_results": {"notes": ["Without any hole, VASP's electrons ended with other moments or a much narrower gap, and so not in the crystal's own state. These numbers are that other state's, and aren't counted as this crystal's values.", "These are the figures that aren't counted. Co: 777.93 eV, which is 0.13 lower than in CoTe₂: +0.88 from the level's depth in the ground state, and −1.00 from the screening of the hole.", "The spins were started in the crystal's antiferromagnetic order. The reference, CoTe₂, is calculated with no moments allowed, so any shift includes what the moments themselves do. The calculated moment on Co, if it is real, would split the line into a multiplet. That is left out, since the level is averaged over both spins, so a spectrum's tallest peak may lie elsewhere."]}, "run_times": {"this_property": ["VASP, r²SCAN ground state with its core levels, 2 runs: 1.9 min (3 atoms, 3,600 k-points) and 11 min (8 atoms, 936 k-points, spin-polarised) on 16 vCPUs (AMD EPYC).", "VASP, r²SCAN ΔSCF core-level binding energy from a ground state and a core-hole run, 2 runs: 18 min (54 atoms, 25 k-points) and 41 min (48 atoms, 48 k-points, spin-polarised) on 16 vCPUs (AMD EPYC).", "Together these used 19 vCPU-hours.", "Its runs, timed or not, include those on its reference."]}}